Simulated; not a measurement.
{"material": "amorphous SiO₂/largely crystalline HfO₂ with an oxide layer of 75% Ca and 25% In", "family": "dipole layers between amorphous silica and largely crystalline hafnia", "design": {"dopant": "In", "codopant": "Ca", "share": 75}, "added_cations_1e14_per_cm2": {"Ca": 5.44, "In": 1.81}, "method": "Learned potentials made this structure. NEP89 quenched the two films, and PET-MAD relaxed them, and then, with every mass set to 25 u, melted the middle of the stack at 5000 K, held it at 3200 K for 4.5 ps, cooled it to 1400 K in 9 ps and then to 100 K, and relaxed it. r²SCAN at 500 eV (PAW, Γ point, dipole correction) then relaxed it for up to 12 steps, towards 0.12 eV/Å. Atoms tagged 0 stayed where the potentials put them, and those tagged 2 moved as one body. The undoped stacks' and crystalline oxides' values were calculated beforehand in the DFT code, with the same PAW files. A threshold shift is the vacuum step of a blank, which is the same stack with a layer of HfO₂, less this stack's.", "check_against_measurements": "This method missed its check: for six elements, differences between mean shifts were 0.32 V off, where 0.25 was allowed and predicting no change gives 0.44. That supports a large change's direction, and not its size. The other quantities are unchecked. No measured shift was compared for Ca. No measured shift was compared for In.", "limits": "There is no silicon channel, gate metal or fixed charge, and the layer was put at the interface by hand. The potentials have no explicit long-range electrostatics. PET-MAD's energies favour large dipoles more than r²SCAN's do, so it probably exaggerates differences between layers. The slab's free faces can set its gap. The melt's height is fixed by an assumed volume for each oxide, which the added thickness mostly repeats.", "note": "This is one small glass. Its step scatters from glass to glass by 0.6 to 1.2 V, depending on the layer, so only the mean of many is a prediction. A state's shares are as the DFT code divides it among the atoms, and another division would give other shares.", "zero_of_the_shifts": "The blank only adds HfO₂ to HfO₂, which should shift nothing, yet its vacuum step lies 0.26 ± 0.05 V from that of the stack with no layer, for an unknown cause. So the zero of these shifts is unsure by about that much, and those from the blank were mostly more negative than the measured ones.", "threshold_shift_of_all_cells_V": {"mean": -0.703, "standard_error": 0.071, "cells": 127, "mean_from_the_stack_with_no_layer": -0.442}, "r2SCAN": {"vacuum_step_hafnia_less_silica_eV": -1.231, "slab_gap_eV": 3.75, "highest_filled_state_shares": {"Si": 0.0, "O": 0.94, "Hf": 0.04, "Ca": 0.02, "In": 0.0}, "lowest_empty_state_shares": {"Si": 0.04, "O": 0.57, "Hf": 0.06, "Ca": 0.09, "In": 0.24}, "threshold_shift_V": -0.277, "largest_force_left_eV_per_angstrom": 0.088, "dopants": {"Ca": {"effective_coordination_number": 4.54, "oxygen_bond_angstrom": 2.333, "share_of_its_oxygens_on_Si": 0.5, "share_of_its_oxygens_on_Hf": 0.58}, "In": {"effective_coordination_number": 4.04, "oxygen_bond_angstrom": 2.071, "share_of_its_oxygens_on_Si": 0.62, "share_of_its_oxygens_on_Hf": 0.38}}, "Si_O_Si_bridges": 42, "oxygens_on_one_Si": 12, "O_O_bonds": 0}, "structure_from_the_learned_potentials": {"cell_angstrom": [10.5, 10.5, 29.0], "elements": "Si O O O O O O Si O Si O O Si O Si Si O O O O O O O Si O Si Si Si O Si O O Si O Si O O O Si Si O O O O O O Si Si O O O O O O Si Si O O O O O Si Si O O O O Si O Si O Si O Hf Hf O Hf Hf Hf O O Hf Hf O O Hf Hf O Hf O O O O O O O Hf O Hf Hf O O O Hf O O O O O O Hf O O Hf O O O Hf O O O Hf O O O Hf O Hf O O O O O O O Hf Hf O Hf Hf O O O O O O O O Ca Ca O Ca In O Ca O O Ca In Ca O", "tags": "00010101010100010110011010101001110000010110100111100011001011001011111012222121222122121121212221111221221122111111122222211221112121211221211111111111111111111", "positions_angstrom": [[4.192, 7.309, 6.404], [10.113, 2.678, 7.08], [5.676, 0.878, 5.282], [3.725, 4.905, 15.695], [7.445, 2.252, 6.788], [3.794, 7.135, 12.87], [2.158, 2.069, 6.558], [6.537, 8.236, 11.823], [2.629, 6.923, 6.176], [1.193, 2.49, 12.649], [1.363, 6.406, 8.505], [2.165, 6.776, 10.927], [7.486, 5.762, 8.738], [6.693, 7.176, 8.625], [5.198, 10.013, 6.101], [8.191, 0.366, 9.912], [8.448, 8.192, 6.538], [7.689, 5.283, 10.218], [8.167, 8.293, 11.57], [10.499, 6.681, 6.137], [5.989, 3.708, 5.414], [4.109, 2.891, 10.184], [0.005, 8.085, 10.234], [3.377, 1.341, 7.354], [10.396, 8.973, 12.765], [1.363, 6.176, 6.877], [0.771, 10.134, 13.606], [5.959, 2.256, 6.164], [6.02, 4.116, 15.135], [1.162, 3.162, 7.24], [6.44, 9.789, 7.122], [0.237, 5.748, 13.587], [0.834, 6.692, 10.04], [9.459, 10.5, 10.896], [8.837, 1.728, 7.385], [5.156, 6.067, 6.045], [8.263, 9.516, 8.94], [6.666, 4.734, 7.784], [5.213, 7.354, 9.242], [10.108, 5.024, 12.313], [4.788, 8.552, 5.498], [6.117, 4.022, 11.764], [4.56, 6.218, 10.21], [4.737, 2.256, 7.264], [6.824, 0.615, 10.644], [1.644, 3.34, 8.796], [6.424, 5.077, 6.19], [7.122, 5.27, 11.711], [8.449, 5.008, 12.627], [4.564, 2.257, 12.734], [10.422, 3.443, 12.344], [8.926, 6.031, 8.055], [8.643, 1.626, 8.992], [3.774, 10.405, 6.77], [4.599, 3.471, 11.645], [5.256, 4.977, 16.283], [4.245, 7.67, 8.002], [7.83, 5.786, 5.69], [5.557, 8.5, 10.454], [1.404, 4.589, 6.554], [2.579, 6.8, 17.772], [9.634, 8.956, 11.302], [8.938, 6.659, 6.544], [8.978, 0.225, 6.772], [2.067, 3.139, 13.842], [2.813, 1.052, 8.852], [10.427, 5.562, 10.809], [2.574, 2.412, 9.776], [1.92, 2.156, 11.216], [3.554, 6.264, 11.559], [6.418, 6.634, 12.188], [8.029, 9.513, 7.33], [2.573, 9.353, 17.967], [9.548, 1.408, 23.291], [4.3, 9.241, 22.19], [0.801, 7.802, 23.715], [6.049, 1.406, 23.292], [0.718, 3.187, 18.37], [9.548, 6.657, 23.29], [7.559, 0.978, 19.022], [2.55, 8.124, 21.898], [7.798, 9.244, 22.194], [2.549, 6.654, 23.287], [7.492, 6.5, 19.033], [0.795, 5.361, 23.657], [0.799, 3.99, 22.189], [9.46, 5.783, 19.471], [7.794, 5.364, 23.664], [0.891, 8.024, 17.735], [7.878, 9.237, 20.112], [7.8, 2.556, 23.717], [0.494, 1.106, 13.045], [6.049, 2.876, 21.902], [8.329, 5.899, 15.752], [7.8, 7.805, 23.718], [4.298, 7.802, 23.716], [7.797, 3.994, 22.192], [0.811, 4.297, 20.093], [7.663, 7.226, 17.005], [6.132, 10.223, 19.51], [4.266, 9.271, 20.048], [2.549, 2.874, 21.897], [4.297, 2.553, 23.716], [4.221, 8.045, 17.788], [7.794, 0.115, 23.666], [9.537, 0.155, 21.706], [9.896, 1.7, 18.542], [6.028, 9.028, 17.886], [0.801, 2.552, 23.715], [2.544, 0.15, 21.705], [2.563, 5.649, 19.504], [4.458, 6.63, 19.409], [0.645, 2.661, 16.372], [3.96, 2.743, 18.235], [4.185, 2.048, 16.416], [5.651, 6.478, 16.789], [2.181, 1.794, 18.864], [0.799, 9.24, 22.189], [9.547, 8.129, 21.902], [6.044, 0.154, 21.706], [0.795, 0.112, 23.659], [4.299, 3.992, 22.189], [2.545, 5.4, 21.704], [5.596, 4.151, 17.77], [4.227, 8.54, 15.832], [6.049, 6.654, 23.291], [6.043, 5.403, 21.704], [5.985, 5.312, 19.617], [0.806, 9.719, 20.059], [9.647, 4.453, 18.04], [4.299, 0.111, 23.662], [9.55, 7.194, 17.852], [6.05, 8.127, 21.902], [4.237, 4.088, 20.03], [9.536, 5.404, 21.705], [9.388, 10.472, 19.509], [2.679, 0.013, 19.596], [9.548, 2.878, 21.902], [2.549, 1.405, 23.289], [10.013, 0.994, 16.434], [4.298, 5.36, 23.66], [0.822, 6.809, 19.533], [7.729, 4.194, 20.062], [1.135, 7.449, 15.728], [4.642, 1.146, 19.201], [6.01, 9.263, 12.93], [3.579, 4.683, 12.009], [2.32, 9.741, 13.536], [8.182, 3.925, 14.797], [6.067, 9.671, 15.245], [8.37, 1.916, 16.008], [4.944, 0.227, 11.497], [2.831, 7.979, 14.476], [2.462, 4.233, 18.012], [1.456, 4.89, 15.465], [7.894, 8.645, 15.693], [0.103, 10.122, 15.072], [7.849, 2.921, 18.102], [4.036, 3.01, 14.631], [9.6, 7.568, 14.59], [10.082, 9.799, 17.714]]}, "structure_after_r2SCAN": {"cell_angstrom": [10.5, 10.5, 29.0], "elements": "Si O O O O O O Si O Si O O Si O Si Si O O O O O O O Si O Si Si Si O Si O O Si O Si O O O Si Si O O O O O O Si Si O O O O O O Si Si O O O O O Si Si O O O O Si O Si O Si O Hf Hf O Hf Hf Hf O O Hf Hf O O Hf Hf O Hf O O O O O O O Hf O Hf Hf O O O Hf O O O O O O Hf O O Hf O O O Hf O O O Hf O O O Hf O Hf O O O O O O O Hf Hf O Hf Hf O O O O O O O O Ca Ca O Ca In O Ca O O Ca In Ca O", "tags": "00010101010100010110011010101001110000010110100111100011001011001011111012222121222122121121212221111221221122111111122222211221112121211221211111111111111111111", "positions_angstrom": [[4.192, 7.309, 6.404], [10.113, 2.678, 7.08], [5.676, 0.878, 5.282], [3.958, 4.294, 15.448], [7.445, 2.252, 6.788], [3.834, 7.063, 12.771], [2.158, 2.069, 6.558], [6.571, 8.131, 11.843], [2.629, 6.923, 6.176], [1.153, 2.271, 12.6], [1.363, 6.406, 8.505], [2.102, 6.716, 10.923], [7.486, 5.762, 8.738], [6.693, 7.176, 8.625], [5.198, 10.013, 6.101], [8.199, 0.361, 9.915], [8.448, 8.192, 6.538], [7.67, 5.256, 10.205], [8.184, 8.206, 11.534], [10.499, 6.681, 6.137], [5.989, 3.708, 5.414], [4.074, 2.951, 10.069], [-0.129, 7.908, 10.026], [3.377, 1.341, 7.354], [10.613, 8.721, 12.431], [1.363, 6.176, 6.877], [0.878, 9.856, 13.357], [5.959, 2.256, 6.164], [6.291, 3.511, 14.896], [1.162, 3.162, 7.24], [6.44, 9.789, 7.122], [0.369, 5.521, 13.422], [0.792, 6.573, 10.01], [9.477, 10.413, 10.852], [8.837, 1.728, 7.385], [5.156, 6.067, 6.045], [8.263, 9.516, 8.94], [6.666, 4.734, 7.784], [5.213, 7.354, 9.242], [10.131, 4.809, 12.211], [4.788, 8.552, 5.498], [6.084, 3.961, 11.713], [4.531, 6.189, 10.157], [4.737, 2.256, 7.264], [6.842, 0.601, 10.66], [1.644, 3.34, 8.796], [6.424, 5.077, 6.19], [7.134, 5.169, 11.709], [8.487, 4.845, 12.55], [4.519, 2.101, 12.494], [10.346, 3.202, 12.343], [8.926, 6.031, 8.055], [8.643, 1.626, 8.992], [3.774, 10.405, 6.77], [4.572, 3.426, 11.552], [5.482, 4.311, 16.015], [4.245, 7.67, 8.002], [7.83, 5.786, 5.69], [5.577, 8.44, 10.484], [1.404, 4.589, 6.554], [2.613, 6.034, 17.445], [9.631, 8.834, 11.131], [8.938, 6.659, 6.544], [8.978, 0.225, 6.772], [2.064, 2.88, 13.775], [2.813, 1.052, 8.852], [10.449, 5.351, 10.71], [2.565, 2.402, 9.756], [1.891, 2.058, 11.159], [3.516, 6.188, 11.491], [6.466, 6.54, 12.219], [8.029, 9.513, 7.33], [2.672, 8.619, 17.611], [9.61, 0.494, 22.882], [4.362, 8.328, 21.782], [0.863, 6.889, 23.306], [6.111, 0.492, 22.883], [0.744, 2.362, 17.856], [9.61, 5.744, 22.881], [7.598, 0.157, 18.587], [2.612, 7.211, 21.489], [7.86, 8.33, 21.785], [2.612, 5.74, 22.878], [7.588, 5.737, 18.759], [0.858, 4.448, 23.248], [0.861, 3.077, 21.78], [9.526, 4.927, 19.093], [7.856, 4.45, 23.255], [0.953, 7.359, 17.657], [7.938, 8.432, 19.724], [7.862, 1.643, 23.309], [0.497, 0.854, 12.959], [6.111, 1.963, 21.493], [8.402, 5.514, 15.419], [7.862, 6.892, 23.309], [4.36, 6.889, 23.307], [7.86, 3.08, 21.783], [0.856, 3.4, 19.664], [7.765, 6.718, 16.776], [6.196, 9.445, 19.175], [4.326, 8.421, 19.622], [2.611, 1.96, 21.488], [4.359, 1.64, 23.307], [4.303, 7.279, 17.537], [7.856, -0.799, 23.257], [9.599, -0.759, 21.298], [9.898, 0.943, 18.259], [6.148, 8.225, 17.61], [0.864, 1.639, 23.306], [2.607, -0.764, 21.296], [2.598, 4.777, 19.129], [4.469, 5.78, 19.121], [0.534, 1.69, 15.982], [4.013, 1.967, 17.884], [4.365, 1.254, 16.061], [5.802, 5.779, 16.642], [2.233, 1.0, 18.425], [0.862, 8.327, 21.781], [9.61, 7.215, 21.494], [6.106, -0.76, 21.297], [0.858, -0.802, 23.25], [4.361, 3.078, 21.78], [2.608, 4.486, 21.296], [5.698, 3.38, 17.452], [4.431, 7.996, 15.663], [6.111, 5.741, 22.882], [6.105, 4.489, 21.295], [6.068, 4.553, 19.218], [0.883, 8.778, 19.603], [9.69, 3.683, 17.56], [4.362, -0.802, 23.253], [9.643, 6.458, 17.628], [6.112, 7.214, 21.494], [4.29, 3.215, 19.629], [9.599, 4.49, 21.296], [9.428, 9.702, 19.166], [2.768, -0.74, 19.207], [9.611, 1.965, 21.494], [2.611, 0.491, 22.88], [9.809, 0.157, 16.126], [4.361, 4.447, 23.252], [0.903, 5.945, 19.278], [7.798, 3.365, 19.663], [1.253, 7.087, 15.545], [4.667, 0.335, 18.842], [6.075, 9.17, 12.945], [3.529, 4.61, 11.946], [2.466, 9.64, 13.389], [8.456, 3.425, 14.61], [6.208, 9.442, 15.276], [8.201, 1.138, 15.673], [4.97, 0.067, 11.501], [2.885, 7.879, 14.392], [2.506, 3.428, 17.552], [1.762, 4.801, 15.277], [8.056, 8.291, 15.611], [0.145, 9.51, 14.746], [7.843, 2.146, 17.731], [4.028, 2.43, 14.452], [9.719, 7.283, 14.382], [10.093, 9.016, 17.408]]}, "run_times": ["melt and quench of 2 cells with the learned potential PET-MAD, 64 runs (161 atoms): 2,178 to 7,550 s each on 4 vCPUs (AMD EPYC, Intel Xeon).", "r²SCAN relaxation, 127 runs (161 atoms): 115 to 838 s each on 16 vCPUs (AMD EPYC, Intel Xeon).", "HSE06 single point, 4 runs (161 atoms): 594 to 730 s each on 16 vCPUs (AMD EPYC)."]}